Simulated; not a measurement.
{"formula": "Cs2SnAs2", "space_group": "Ibam", "property": "Seebeck coefficient against doping and temperature", "of": {"carriers": "holes"}, "method": {"name": "Boltzmann equation at a constant relaxation time, on HSE06's bands with spin–orbit coupling, as our own script fitted them to its levels and r²SCAN's", "program": "The DFT code and BoltzTraP2 26.3.1", "known_error": "In our only tests with gaps over 1 eV in r²SCAN, on three oxides and TiCoSb, whose gaps reach 2.2 eV, it fell short of all 14 measured coefficients, typically by a third."}, "notes": ["BoltzTraP2 interpolated the bands from 240 k-points that symmetry leaves distinct, and misses further points near the edges by about 5 meV.", "Each mass is that of one parabolic band with as many holes and the same conductivity or Seebeck coefficient.", "The values without an axis are for grains of all orientations side by side.", "While one sign of carrier conducts, the coefficient depends on how the relaxation time changes with energy, and not on its length. The second set of values has scattering in proportion to the density of states, which in doped crystals missed measurements by more, nearly always falling short, and sometimes had the wrong sign.", "Doping only moves the Fermi level in the static crystal's bands, which is crude at 10²¹ per cm³. Phonon drag and polarons are left out, and whether the crystal can be so doped or so heated isn't calculated.", "The remaining notes are on the crystal's structure and ground state.", "The gap in r²SCAN+rVV10 is typically 20 to 30% too narrow, by our tests."], "caution": "Some of these results are doubtful; see the notes after them.", "values": {"net_doping_per_cm3": [1e+18, 1e+19, 1e+20, 1e+21], "seebeck_coefficient_microvolt_per_K": {"300 K": [499, 304, 131, 64], "600 K": [617, 420, 234, 103], "900 K": [694, 496, 303, 138]}, "seebeck_coefficient_with_scattering_by_density_of_states_microvolt_per_K": {"300 K": [440, 246, 77, -41], "600 K": [534, 336, 146, -5], "900 K": [601, 403, 208, 38]}, "seebeck_coefficient_by_axis_microvolt_per_K": {"a": {"300 K": [498, 303, 131, 86], "600 K": [631, 434, 252, 126], "900 K": [713, 516, 323, 155]}, "b": {"300 K": [495, 300, 127, 25], "600 K": [597, 400, 211, 64], "900 K": [667, 469, 275, 110]}, "c": {"300 K": [502, 306, 133, 73], "600 K": [622, 425, 240, 108], "900 K": [698, 501, 308, 140]}}, "conductivity_over_relaxation_time_1e18_per_ohm_m_s": {"300 K": [0.026, 0.26, 2.4, 13], "600 K": [0.019, 0.19, 1.7, 11], "900 K": [0.013, 0.13, 1.2, 8.8]}, "conductivity_over_relaxation_time_by_axis_1e18_per_ohm_m_s": {"a": {"300 K": [0.017, 0.17, 1.5, 10], "600 K": [0.013, 0.13, 1.2, 8.6], "900 K": [0.0095, 0.094, 0.91, 7.3]}, "b": {"300 K": [0.025, 0.25, 2.2, 9.4], "600 K": [0.017, 0.17, 1.5, 7.3], "900 K": [0.01, 0.1, 0.94, 5.7]}, "c": {"300 K": [0.036, 0.36, 3.4, 19], "600 K": [0.027, 0.27, 2.5, 16], "900 K": [0.019, 0.19, 1.8, 13]}}, "undoped_seebeck_coefficient_microvolt_per_K": {"900 K": -452}, "undoped_seebeck_coefficient_with_scattering_by_density_of_states_microvolt_per_K": {"900 K": -488}, "undoped_seebeck_coefficient_by_axis_microvolt_per_K": {"a": {"900 K": -39}, "b": {"900 K": 91}, "c": {"900 K": -670}}, "undoped_conductivity_over_relaxation_time_1e18_per_ohm_m_s": {"900 K": 0.00023}, "undoped_conductivity_over_relaxation_time_by_axis_1e18_per_ohm_m_s": {"a": {"900 K": 0.00011}, "b": {"900 K": 0.0001}, "c": {"900 K": 0.00047}}, "undoped_carriers_of_each_sign_per_cm3": {"900 K": 5700000000000000.0}, "fermi_level_below_the_valence_band_top_eV": {"300 K": [-0.09, -0.02, 0.06, 0.21], "600 K": [-0.24, -0.12, 0.01, 0.18], "900 K": [-0.44, -0.26, -0.08, 0.14]}, "conductivity_mass_in_electron_masses": {"300 K": [1.1, 1.1, 1.2, 2.2], "600 K": [1.5, 1.5, 1.6, 2.6], "900 K": [2.2, 2.2, 2.3, 3.2]}, "seebeck_mass_in_electron_masses": {"300 K": [1.0, 1.0, 1.1, 2.2], "600 K": [1.3, 1.3, 1.4, 1.9], "900 K": [1.6, 1.6, 1.6, 1.8]}, "highest_power_factor_over_relaxation_time_1e10_W_per_m_K2_s": {"300 K": 5.4, "600 K": 12, "900 K": 17}, "doping_at_that_power_factor_per_cm3": {"300 K": 9e+20, "600 K": 5e+20, "900 K": 6e+20}, "seebeck_coefficient_at_that_power_factor_microvolt_per_K": {"300 K": 66, "600 K": 134, "900 K": 167}, "with_a_coefficient_of_at_least_100_microvolt_per_K": {"highest_power_factor_over_relaxation_time_1e10_W_per_m_K2_s": {"300 K": 4.1}, "doping_at_that_power_factor_per_cm3": {"300 K": 9e+19}, "seebeck_coefficient_at_that_power_factor_microvolt_per_K": {"300 K": 138}}, "gap_of_these_bands_eV": 1.68}, "structure": {"cell": {"a": 7.707, "b": 14.698, "c": 6.932}, "sites": [["Cs", "8j", 0.1598, 0.3531, 0], ["Sn", "4a", 0, 0, 0.25], ["As", "8j", 0.1758, 0.099, 0]], "relaxed_in": "r²SCAN+rVV10", "starting_structure": "a measured one from the Crystallography Open Database"}, "ground_state": {"method": "r²SCAN+rVV10", "program": "dft", "energy_above_hull_meV_per_atom": 0, "magnetic_order": "none"}, "notes_on_the_results": {"notes": ["The bands are r²SCAN's, corrected by a fit to HSE06's own levels at 48 k-points. Near the edges the fit misses a point that is left out of it by about 8 meV, on average.", "The bands have a gap of 1.68 eV, against a gap of 1.35 eV in r²SCAN with spin–orbit coupling.", "Within 0.3 eV of their top, the valence bands have maxima at the zone-boundary point k = (0, 1, 0) (one valley), at a point near k = (0.3, 0, 0) (2 valleys, 0.20 eV lower) and at a point near k = (0, 0.98, 0.25) (2 valleys, 0.25 eV lower). Here k is in the reciprocal axes of the conventional cell. Valleys with a barrier of under 15 meV between them count as one.", "The undoped values hang on the gap, and the coefficient above all on the assumption that electrons and holes have the same relaxation time. At 900 K they hold only for a perfect crystal, since a real one's defects can outnumber so few carriers. At 900 K the coefficient can be tens of μV/K off, since the sums count no state over 18 kT from the Fermi level. At 300 and 600 K the gap is too wide for the sums to give them.", "The highest power factor is sought among the dopings of 10¹⁷ to 10²¹ per cm³ that give the coefficient the carriers' own sign, and leave the Fermi level within 0.5 eV of the gap. At 300 K its coefficient is under 100 μV/K in size, so the carriers' own conduction of heat would leave a poor thermoelectric."]}, "run_times": {"this_property": ["r²SCAN single point, 2 runs (10 atoms): 11 s (32 k-points) and 23 s (96 k-points) on 4 vCPUs (AMD EPYC).", "r²SCAN single point with band energies, 4 runs (10 atoms, 32 k-points): from 14 s (bands at 22 k-points) to 18 s (bands at 31 k-points) on 4 vCPUs (AMD EPYC), summing to 65 s.", "r²SCAN+SOC single point with band energies, 9 runs (10 atoms, 32 k-points): from 11 s (bands at 6 k-points) to 63 s (bands at 109 k-points) on 16 vCPUs, summing to 4.5 min.", "Gaussian-process model of a hybrid's correction to the bands, 4 runs: 2 s each on 4 vCPUs (Intel Xeon), summing to 8 s.", "HSE06+SOC single point with band energies, 3 runs (10 atoms, 16 k-points, light settings): from 64 s (bands at 12 k-points) to 98 s (bands at 18 k-points) on 32 vCPUs (AMD EPYC), summing to 4.0 min.", "BoltzTraP2, band interpolation and Boltzmann transport (10 atoms, 9 bands, 240 irreducible k-points): 4 s on 4 vCPUs (Intel Xeon).", "BoltzTraP2, band interpolation and search for valleys (10 atoms, 9 bands, 240 irreducible k-points): 2 s on 4 vCPUs (Intel Xeon).", "Together these used 3.5 vCPU-hours."]}}